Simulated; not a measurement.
{"formula": "SbF3", "space_group": "Imm2", "property": "electric field gradients and quadrupole couplings", "method": {"name": "r²SCAN+rVV10", "program": "dft", "known_error": "In our tests on 74 crystals, 83 quadrupole couplings of various elements lay typically 10% from the measured ones, and within 25% four times in five, though small ones can be far off."}, "notes": ["The gradients are for atoms at rest. Vzz is the tensor's principal value of largest size. A coupling is the size of eQVzz/h, for the isotope's tabulated quadrupole moment Q (Stone, IAEA, INDC(NDS)-0833, 2021). A site's number counts its element's sites in the structure's order.", "Spin–orbit coupling is left out, which can move the gradients at and beside Sb. In our tests it moved some heavy elements' by next to nothing, and Bi's in Bi₂Se₃ by over half.", "The remaining notes are on the crystal's structure and ground state.", "The gap of a halide in r²SCAN+rVV10 is typically 25 to 35% too narrow, by our tests."], "values": {"sites": {"Sb": {"Vzz_1e21_V_per_m2": -35.8, "asymmetry": 0.38, "Vzz_axis": "along c", "isotope": "121Sb", "quadrupole_coupling_size_MHz": 471, "highest_NQR_line_MHz": 137}, "F1": {"Vzz_1e21_V_per_m2": 12.1, "asymmetry": 0.43}, "F2": {"Vzz_1e21_V_per_m2": 12.2, "asymmetry": 0.08}}}, "measured": ["Measured on SbF3 (Ama2): field gradient asymmetry 0.052 (for Sb, at 298 K, by nuclear quadrupole resonance).", "Measured on SbF3 (Ama2): quadrupole coupling 527.1 MHz (for Sb, for ¹²¹Sb, at 298 K, by nuclear quadrupole resonance)."], "structure": {"cell": {"a": 3.994, "b": 6.604, "c": 4.648}, "sites": [["Sb", "2a", 0, 0, 0], ["F", "2b", 0, 0.5, 0.3381], ["F", "4d", 0, 0.219, 0.7204]], "relaxed_in": "r²SCAN+rVV10", "starting_structure": "a calculated one from the Alexandria database"}, "ground_state": {"method": "r²SCAN+rVV10", "program": "dft", "energy_above_hull_meV_per_atom": 7, "magnetic_order": "none"}, "notes_on_the_results": {"notes": ["By Löwdin's projections, Sb's p orbital along the axis of Vzz holds 0.67 electrons, and the two across it 0.41 each on average. These counts move charge from anions to cations, so they compare only between sites with like neighbours, and to about 0.03 electron. In our tests such counts followed large changes of a gradient, but not always those of about 10%.", "The remaining notes are on the crystal's structure and ground state.", "The crystal lies 7 meV per atom above another structure of this formula, a measured one (COD 1527327) in space group Ama2."]}, "run_times": {"this_property": ["r²SCAN+rVV10 single point with electric field gradients (4 atoms, 600 k-points): 14 s on 4 vCPUs (Intel Xeon).", "r²SCAN+rVV10 single point (4 atoms, 600 k-points): 14 s on 4 vCPUs (Intel Xeon).", "Together these used 1.9 vCPU-minutes."]}}